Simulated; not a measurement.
{"formula": "Sc6Si5", "space_group": "Ibam", "property": "relaxed structure and formation energy", "method": {"name": "r²SCAN", "program": "dft", "known_error": "On alloys and other crystals with few anions or none in our tests, it missed measured formation enthalpies by 0.05 eV per atom and volumes by 1.5% on average. Its competing phases and elements may have used any of our builds. Put on one zero, their energies agreed within 0.13 meV per atom in nine of ten, but about one magnetic run in fifty ended in another state."}, "notes": ["A learned potential took the relaxation's first steps, and DFT finished it. No distortion of lower symmetry was looked for, except any that an order of spins or orbitals brings, so the crystal may be unstable against one.", "The hull is built from a list of measured and predicted phases of these elements, in the same method. Most of those were relaxed by a learned potential and then loosely by DFT, which in a few left the potential's cell as it was.", "In our tests the cohesive energies of 22 transition metals missed by 0.4 eV per atom on average, and a compound carries its elements' errors in proportion.", "The states at the Fermi level are averaged over about 0.1 eV.", "A label such as Sc1 counts that element's sites, in the structure's order.", "The formation energy is relative to hcp Sc (ferromagnetic in r²SCAN, unlike the real metal; the moments lower that metal by about 40 meV per Sc atom) and diamond Si.", "Our list of phases has no other structure of this formula, so none was compared."], "values": {"formation_energy_eV_per_atom": -0.748, "energy_above_hull_meV_per_atom": 99, "cohesive_energy_eV_per_atom": 5.07, "band_gap_eV": 0.0, "states_at_fermi_level_per_eV_per_atom": 0.51, "unenhanced_sommerfeld_coefficient_mJ_per_K2_per_mol_of_atoms": 1.19, "density_g_per_cm3": 3.28, "volume_Å3_per_atom": 18.9, "magnetic_order": "none", "dimensions_of_bonding": 3, "is_polar": false, "nearest_neighbours_Å": {"Sc–Si": 2.62}, "neighbours": {"Sc1": "6 Si (2 at 2.71, 2 at 2.77 and 2 at 2.91 Å) and 8 Sc (2 at 2.88 and 6 at 3.41 to 3.53 Å)", "Sc2": "7 Si at 2.71 to 3.18 Å and 10 Sc at 3.35 to 3.63 Å", "Sc3": "7 Si (5 at 2.62 to 2.74 and 2 at 3.18 Å) and 8 Sc at 3.35 to 3.63 Å", "Si1": "8 Sc (4 at 2.74 and 4 at 3.00 Å) and 2 Si at 2.88 Å", "Si2": "7 Sc (1 at 2.62, 4 at 2.71 and 2 at 3.18 Å) and 3 Si (1 at 2.72 and 2 at 3.18 Å)", "Si3": "9 Sc at 2.64 to 3.18 Å"}, "lowest_mixture_of_other_formulas": [{"formula": "ScSi", "space_group": "Cmcm", "share_of_atoms": 0.636, "formation_energy_eV_per_atom": -0.87, "structure_is_from": "the Materials Project"}, {"formula": "Sc5Si3", "space_group": "P6_3/mcm", "share_of_atoms": 0.364, "formation_energy_eV_per_atom": -0.81, "structure_is_from": "the Materials Project"}], "energy_above_that_mixture_meV_per_atom": 99}, "structure": {"cell": {"a": 8.242, "b": 17.545, "c": 5.752}, "sites": [["Sc", "8g", 0, 0.3076, 0.25], ["Sc", "8j", 0.1259, 0.138, 0], ["Sc", "8j", 0.2468, 0.44, 0], ["Si", "4a", 0, 0, 0.25], ["Si", "8j", 0.0817, 0.5675, 0], ["Si", "8j", 0.1952, 0.7918, 0]], "relaxed_in": "r²SCAN", "before_relaxation": {"source": "a guess, made by putting other elements into another crystal's structure, and relaxing or resizing it with learned potentials", "space_group": "Ibam", "cell": {"a": 8.26, "b": 17.519, "c": 5.758}, "sites": [["Sc", "8g", 0, 0.3075, 0.25], ["Sc", "8j", 0.1234, 0.1376, 0], ["Sc", "8j", 0.2453, 0.4397, 0], ["Si", "4a", 0, 0, 0.25], ["Si", "8j", 0.083, 0.5676, 0], ["Si", "8j", 0.195, 0.7914, 0]]}}, "notes_on_the_results": {"notes": ["The relaxed crystal is itself among the listed phases, one built by analogy with a form of Sc₆Sn₅.", "No lower state came from starting with parallel or opposed spins."]}, "run_times": {"relaxation_and_ground_state": ["The learned potential PET-MAD, first guess at the structure, which DFT may not use (22 atoms): 13 s on 4 vCPUs (AMD EPYC).", "r²SCAN single point, 2 runs (22 atoms): 15 s (72 k-points, light settings) and 26 s (24 k-points, spin-polarised) on 4 vCPUs (AMD EPYC).", "r²SCAN single point, 11 runs: from 10 s to 18 s (both of those: 22 atoms, 72 k-points, spin-polarised, light settings) on 16 vCPUs (AMD EPYC), summing to 2.4 min.", "r²SCAN relaxation (22 atoms, 120 k-points, 5 steps): 17 s on 16 vCPUs (AMD EPYC).", "r²SCAN single point with band energies (22 atoms, 135 k-points, bands at 108 k-points): 26 s on 16 vCPUs (AMD EPYC).", "Together these used 53 vCPU-minutes."]}}